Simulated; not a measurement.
{"material": "amorphous GaTbO₃ on monolayer WSe₂", "family": "amorphous insulators on monolayer channels", "design": {"channel": "WSe2", "host": "Ga", "guest": "Tb", "share": 0.5, "nitrogen": 0}, "what": "one periodic stack of amorphous GaTbO₃ and monolayer WSe₂, with two interfaces", "formula": "Ga26Tb26W12H8O82Se24", "method": "A stack is periodic, with one perfect trigonal prismatic sheet of 12 formula units between the two faces of a film of the insulator. The film was melted and quenched alone by the learned potential PET-MAD, with every mass set to 25 u, and four hydrogens on each face, which extra anions balance (two H₂O in an oxide). Restraints kept it within 21 Å, the anions apart, and each hydrogen on an anion near its face. That potential, with D3's dispersion, laid the sheet on the film and set the stack's height. Then r²SCAN+rVV10 relaxed its atoms for up to about eight steps at Γ, and r²SCAN at one other k-point lined up the sheet and the film's middle by the potentials at their atoms. The insulator's edges are medians over 6 cells of the glass alone, which PET-MAD quenched and r²SCAN relaxed. They are from PBE0 with 1/ε∞ of exact exchange, in one snapshot of PET-MAD's zero-point and 300 K vibrations. The sheet is cut from the 2H crystal, as r²SCAN+rVV10 relaxes that. Its edges are the free sheet's in HSE06, each moved as spin–orbit coupling moves r²SCAN's. The code is our DFT code, but for the crystal, the spin–orbit shifts and the glass's ε∞, which are VASP's.", "check_against_measurements": {"summary": "This method failed its check, against 20 barriers for holes by photoemission on MoS₂ and WS₂ of one or more layers. A change of insulator was 1.31 eV off (root mean square), where 0.5 was allowed and predicting no change gives 1.28. The values were 1.0 eV off, and the worst, one each of TiO₂ and ZnO, 2.5 eV. Three changes of channel on silica were 0.95 eV off, against 0.57. Six conduction edges by internal photoemission were from 0.4 eV too low to 1.4 eV too high. These figures are from before hydrogen was tethered to the anions in the melt. The channel's gap, which the barrier for electrons subtracts, is unchecked, as are the density, the permittivity and the bonds.", "properties": {}}, "known_limit": "Where our DFT code holds a lanthanide's 4f shell in the core, it uses pslibrary's PAW files with an added f projector. That projector was set by agreement with VASP, so a repeat in VASP isn't wholly independent.", "caveats": ["The barriers rest on the dipoles of the film's faces, which the potential and the assumed amount of hydrogen set, and the standard errors leave that out. The potential feels no long-range field, and nothing keeps a film unpolarised. So a stack's barriers are for the film's middle, between faces whose own can differ by 2 eV. An insulator that is grown on a sheet may meet it quite differently, and its screening of the sheet's gap isn't included.", "A stack has a gap if r²SCAN gives it over 0.3 eV at its one k-point. The others are averaged in, and the mean is unsound if they are the majority.", "The learned potential treated Tb as Y. DFT has Tb with its 4f shell in the core, so the edges leave out any 4f levels.", "By our own rule, a cell is partly crystallised if its cations' strongest Bragg peak is over half a perfect crystal's. Glassy ones have 0.15 to 0.4 of it, and some lie between.", "The hybrid's gaps of these glasses can miss those of real films by about 2 eV either way. Silica's is 9.9 eV against a measured 8.9 (Afanas'ev and Stesmans, 2000).", "The quick quench leaves defects in some films, such as molecules of water, or silicon with under four anions."], "this_stack": {"electron_barrier_ev": 1.11, "hole_barrier_ev": 2.322, "r2scan_gap_at_one_k_point_ev": 2.077}, "mean_of_all_stacks": {"electron_barrier_ev": 1.194, "hole_barrier_ev": 2.238, "percent_with_a_gap": 100.0}, "partly_crystallised": false, "strongest_bragg_peak_of_the_cations": 0.189, "closest_pair_across_without_hydrogen": {"atoms": "Se–O", "angstrom": 2.73}, "hydrogens_on_no_anion": 0, "oxygens_with_two_or_more_hydrogens": 0, "quench_ps": 15.0, "structure_from_learned_potential": {"lattice_angstrom": [[11.424, 0.0, 0.0], [-5.712, 9.894, 0.0], [0.0, 0.0, 25.446]], "sites_fractional": [["W", 0.146, 0.6383, 0.0649], ["Se", 0.8138, 0.3044, 0.9985], ["Se", 0.8121, 0.3043, 0.1301], ["W", 0.3123, 0.9706, 0.065], ["Se", 0.9805, 0.6391, 0.9992], ["Se", 0.9791, 0.6378, 0.1302], ["W", 0.1463, 0.1376, 0.0658], ["Se", 0.8118, 0.804, 0.9997], ["Se", 0.8119, 0.8042, 0.1302], ["W", 0.3121, 0.4713, 0.0667], ["Se", 0.9809, 0.1385, 0.9999], ["Se", 0.9793, 0.1385, 0.1307], ["W", 0.4786, 0.8043, 0.0643], ["Se", 0.147, 0.4711, 0.0002], ["Se", 0.1445, 0.4709, 0.1307], ["W", 0.4805, 0.304, 0.0655], ["Se", 0.1461, 0.9713, 0.9999], ["Se", 0.1461, 0.9708, 0.1308], ["W", 0.6447, 0.6376, 0.0647], ["Se", 0.3143, 0.3063, 0.0014], ["Se", 0.3138, 0.304, 0.1312], ["W", 0.814, 0.9719, 0.065], ["Se", 0.4754, 0.6344, 0.0008], ["Se", 0.4796, 0.6408, 0.1301], ["W", 0.6472, 0.1384, 0.0644], ["Se", 0.3119, 0.804, 0.9989], ["Se", 0.3132, 0.8048, 0.1302], ["W", 0.8143, 0.4707, 0.0639], ["Se", 0.4789, 0.1372, 0.0], ["Se", 0.4802, 0.137, 0.1302], ["W", 0.9795, 0.805, 0.065], ["Se", 0.6456, 0.471, 0.9994], ["Se", 0.6491, 0.4709, 0.1287], ["W", 0.9786, 0.3043, 0.065], ["Se", 0.647, 0.9703, 0.9994], ["Se", 0.6463, 0.9714, 0.1299], ["O", 0.8481, 0.4439, 0.5148], ["O", 0.501, 0.246, 0.7719], ["O", 0.061, 0.0437, 0.603], ["O", 0.1867, 0.1772, 0.8913], ["O", 0.5703, 0.7022, 0.9069], ["O", 0.5442, 0.1049, 0.3041], ["O", 0.7935, 0.0564, 0.5332], ["Tb", 0.9538, 0.4089, 0.438], ["Ga", 0.6538, 0.3063, 0.6575], ["O", 0.3081, 0.4235, 0.3087], ["Ga", 0.8713, 0.3829, 0.3102], ["O", 0.4592, 0.5432, 0.5031], ["Tb", 0.7048, 0.903, 0.8803], ["Tb", 0.9212, 0.6078, 0.6817], ["Ga", 0.5054, 0.794, 0.4273], ["Tb", 0.157, 0.9152, 0.6332], ["O", 0.8654, 0.9868, 0.3664], ["O", 0.5371, 0.1106, 0.6792], ["O", 0.3588, 0.3588, 0.404], ["O", 0.116, 0.6861, 0.8243], ["Ga", 0.7189, 0.445, 0.5554], ["O", 0.5507, 0.9631, 0.8589], ["Ga", 0.7159, 0.6745, 0.6059], ["O", 0.2716, 0.3176, 0.58], ["O", 0.8258, 0.4108, 0.8195], ["O", 0.2359, 0.1637, 0.49], ["Tb", 0.0892, 0.7399, 0.2698], ["O", 0.9483, 0.6175, 0.423], ["Tb", 0.7598, 0.7976, 0.737], ["O", 0.9034, 0.5501, 0.2878], ["O", 0.7751, 0.3946, 0.7088], ["O", 0.0143, 0.7044, 0.6017], ["Ga", 0.0087, 0.508, 0.8051], ["Ga", 0.1411, 0.6359, 0.5918], ["O", 0.1154, 0.7913, 0.711], ["Tb", 0.3511, 0.828, 0.8273], ["O", 0.5086, 0.9477, 0.5757], ["O", 0.3532, 0.6203, 0.8193], ["O", 0.1785, 0.5785, 0.4239], ["Tb", 0.8073, 0.6073, 0.3557], ["Tb", 0.2583, 0.545, 0.4994], ["O", 0.4656, 0.1731, 0.3965], ["O", 0.0699, 0.2582, 0.7061], ["O", 0.234, 0.0712, 0.7054], ["O", 0.8633, 0.6738, 0.7597], ["O", 0.191, 0.6144, 0.2546], ["Tb", 0.8979, 0.2865, 0.718], ["Ga", 0.5785, 0.9931, 0.7192], ["Tb", 0.6975, 0.1791, 0.8403], ["O", 0.6477, 0.5653, 0.4258], ["Ga", 0.4423, 0.4482, 0.5643], ["O", 0.8631, 0.1836, 0.6386], ["Tb", 0.6832, 0.4602, 0.7817], ["O", 0.305, 0.6052, 0.6938], ["O", 0.5003, 0.3157, 0.6652], ["O", 0.8357, 0.7961, 0.6536], ["O", 0.643, 0.8915, 0.6848], ["O", 0.1815, 0.0626, 0.3818], ["O", 0.5288, 0.4784, 0.8397], ["Tb", 0.9859, 0.7246, 0.5127], ["O", 0.4452, 0.7736, 0.4985], ["O", 0.8219, 0.2073, 0.2957], ["Tb", 0.8848, 0.2924, 0.5639], ["Ga", 0.1466, 0.9959, 0.4569], ["Ga", 0.4578, 0.4324, 0.2783], ["Tb", 0.4484, 0.2726, 0.4631], ["Tb", 0.239, 0.4526, 0.7648], ["Tb", 0.3502, 0.977, 0.3562], ["Tb", 0.8677, 0.0187, 0.4528], ["O", 0.8888, 0.2007, 0.4154], ["O", 0.2664, 0.9728, 0.8254], ["Ga", 0.5141, 0.6399, 0.8409], ["Ga", 0.492, 0.4659, 0.6839], ["O", 0.735, 0.3788, 0.3567], ["Tb", 0.063, 0.8427, 0.7906], ["Tb", 0.3443, 0.8972, 0.4974], ["Ga", 0.2356, 0.7216, 0.7074], ["O", 0.206, 0.876, 0.4319], ["O", 0.08, 0.1664, 0.3201], ["O", 0.8377, 0.1253, 0.873], ["Ga", 0.9205, 0.1731, 0.3447], ["O", 0.9857, 0.9974, 0.7603], ["O", 0.7587, 0.6516, 0.5348], ["O", 0.5422, 0.3762, 0.5384], ["O", 0.9632, 0.8958, 0.4647], ["Ga", 0.2188, 0.1335, 0.5627], ["O", 0.5567, 0.2512, 0.8782], ["Tb", 0.0199, 0.1489, 0.8371], ["Ga", 0.6167, 0.9023, 0.5322], ["O", 0.1658, 0.9234, 0.5308], ["Ga", 0.259, 0.2487, 0.347], ["Ga", 0.4177, 0.1633, 0.7095], ["O", 0.7201, 0.1204, 0.7595], ["O", 0.4542, 0.9125, 0.4117], ["Tb", 0.4566, 0.752, 0.6303], ["O", 0.2211, 0.2466, 0.7923], ["O", 0.4747, 0.114, 0.5047], ["O", 0.6571, 0.8069, 0.5813], ["O", 0.0369, 0.3548, 0.8048], ["O", 0.0536, 0.53, 0.7308], ["O", 0.5227, 0.5675, 0.6212], ["Ga", 0.4973, 0.5257, 0.3831], ["O", 0.27, 0.7834, 0.6347], ["Ga", 0.1392, 0.1518, 0.7295], ["O", 0.6693, 0.8262, 0.4623], ["Tb", 0.2322, 0.5558, 0.3353], ["O", 0.5985, 0.5414, 0.3234], ["O", 0.93, 0.921, 0.8638], ["O", 0.399, 0.8657, 0.7426], ["Tb", 0.1887, 0.403, 0.6387], ["Ga", 0.6413, 0.6541, 0.4846], ["Ga", 0.1265, 0.7029, 0.4056], ["O", 0.3167, 0.3811, 0.6988], ["O", 0.2878, 0.5808, 0.5844], ["O", 0.6735, 0.2626, 0.5895], ["O", 0.4126, 0.2611, 0.3036], ["Ga", 0.5614, 0.2569, 0.3379], ["O", 0.5098, 0.4968, 0.2136], ["O", 0.0231, 0.4622, 0.6201], ["Tb", 0.8462, 0.9927, 0.6177], ["O", 0.6533, 0.7899, 0.8067], ["O", 0.0497, 0.3689, 0.5057], ["O", 0.249, 0.9555, 0.2746], ["O", 0.3415, 0.0954, 0.6016], ["O", 0.439, 0.6486, 0.3842], ["Ga", 0.5002, 0.1102, 0.576], ["Tb", 0.355, 0.1867, 0.8379], ["O", 0.1609, 0.6777, 0.52], ["O", 0.7402, 0.5184, 0.6225], ["O", 0.2012, 0.7447, 0.3399], ["O", 0.6087, 0.5754, 0.7318], ["Ga", 0.0155, 0.9806, 0.3427], ["O", 0.969, 0.8095, 0.3215], ["O", 0.0199, 0.4127, 0.3504], ["H", 0.2989, 0.0395, 0.2557], ["H", 0.1811, 0.5603, 0.2241], ["H", 0.5956, 0.5784, 0.2175], ["H", 0.6347, 0.1154, 0.3001], ["H", 0.9629, 0.9131, 0.8978], ["H", 0.5502, 0.4753, 0.8763], ["H", 0.1682, 0.1391, 0.926], ["H", 0.5679, 0.2652, 0.9156]]}, "structure_after_r2scan": {"lattice_angstrom": [[11.424, 0.0, 0.0], [-5.712, 9.894, 0.0], [0.0, 0.0, 25.446]], "sites_fractional": [["W", 0.1846, 0.5885, 0.0684], ["Se", 0.8511, 0.254, 0.0027], ["Se", 0.85, 0.2546, 0.1351], ["W", 0.3503, 0.9199, 0.0685], ["Se", 0.0178, 0.588, 0.0026], ["Se", 0.0171, 0.5874, 0.134], ["W", 0.1833, 0.087, 0.0696], ["Se", 0.8489, 0.7532, 0.0031], ["Se", 0.8496, 0.7528, 0.1348], ["W", 0.3508, 0.4207, 0.0697], ["Se", 0.016, 0.087, 0.0045], ["Se", 0.0163, 0.0872, 0.1352], ["W", 0.5152, 0.7528, 0.0674], ["Se", 0.184, 0.42, 0.0035], ["Se", 0.1832, 0.4215, 0.1348], ["W", 0.5168, 0.2529, 0.0694], ["Se", 0.1832, 0.921, 0.0032], ["Se", 0.183, 0.9187, 0.1346], ["W", 0.6822, 0.5867, 0.069], ["Se", 0.3507, 0.2542, 0.0042], ["Se", 0.3505, 0.2535, 0.1353], ["W", 0.8505, 0.9199, 0.0694], ["Se", 0.5153, 0.5847, 0.0028], ["Se", 0.5165, 0.5904, 0.1339], ["W", 0.6846, 0.0892, 0.0689], ["Se", 0.3499, 0.7539, 0.0017], ["Se", 0.3514, 0.7544, 0.1339], ["W", 0.8519, 0.4202, 0.0681], ["Se", 0.5172, 0.0871, 0.0032], ["Se", 0.5167, 0.0863, 0.1348], ["W", 0.0161, 0.7535, 0.0685], ["Se", 0.6835, 0.4203, 0.0033], ["Se", 0.6862, 0.4199, 0.1334], ["W", 0.016, 0.2542, 0.0694], ["Se", 0.6844, 0.9216, 0.0039], ["Se", 0.682, 0.9198, 0.1339], ["O", 0.8388, 0.465, 0.5128], ["O", 0.4814, 0.2576, 0.7683], ["O", 0.0497, 0.0653, 0.6002], ["O", 0.1752, 0.1888, 0.8911], ["O", 0.5326, 0.7056, 0.9082], ["O", 0.5418, 0.1214, 0.3062], ["O", 0.7859, 0.0763, 0.5318], ["Tb", 0.9457, 0.4251, 0.4346], ["Ga", 0.6391, 0.3253, 0.6547], ["O", 0.3099, 0.4405, 0.3017], ["Ga", 0.8702, 0.4019, 0.3077], ["O", 0.4536, 0.5601, 0.5013], ["Tb", 0.6861, 0.9035, 0.881], ["Tb", 0.9178, 0.609, 0.6797], ["Ga", 0.4964, 0.8103, 0.4266], ["Tb", 0.1341, 0.927, 0.6292], ["O", 0.8606, 0.9992, 0.3653], ["O", 0.5232, 0.1259, 0.6756], ["O", 0.3487, 0.382, 0.4025], ["O", 0.0988, 0.6901, 0.8228], ["Ga", 0.7079, 0.4621, 0.5539], ["O", 0.5366, 0.9682, 0.8598], ["Ga", 0.711, 0.6919, 0.6058], ["O", 0.2636, 0.3416, 0.5782], ["O", 0.8066, 0.4182, 0.8208], ["O", 0.2178, 0.1776, 0.4903], ["Tb", 0.0897, 0.7592, 0.2679], ["O", 0.9454, 0.6337, 0.4205], ["Tb", 0.749, 0.8085, 0.7364], ["O", 0.8977, 0.5677, 0.284], ["O", 0.7567, 0.4013, 0.7079], ["O", 0.001, 0.7154, 0.5989], ["Ga", 0.9882, 0.5111, 0.8057], ["Ga", 0.1333, 0.6542, 0.589], ["O", 0.106, 0.7995, 0.7093], ["Tb", 0.3381, 0.8367, 0.8264], ["O", 0.5021, 0.9652, 0.5733], ["O", 0.3363, 0.63, 0.8162], ["O", 0.176, 0.5949, 0.422], ["Tb", 0.8055, 0.6265, 0.3543], ["Tb", 0.2483, 0.5544, 0.4975], ["O", 0.47, 0.1959, 0.3999], ["O", 0.0501, 0.2587, 0.7034], ["O", 0.2162, 0.0797, 0.7034], ["O", 0.8509, 0.6797, 0.7564], ["O", 0.1936, 0.6345, 0.2527], ["Tb", 0.878, 0.2907, 0.7191], ["Ga", 0.5678, 0.0113, 0.7159], ["Tb", 0.6846, 0.1861, 0.8429], ["O", 0.6449, 0.5861, 0.425], ["Ga", 0.4362, 0.4702, 0.5638], ["O", 0.8484, 0.2028, 0.6374], ["Tb", 0.6679, 0.4696, 0.7796], ["O", 0.2887, 0.6249, 0.6914], ["O", 0.4834, 0.3308, 0.6627], ["O", 0.831, 0.8176, 0.6518], ["O", 0.6331, 0.909, 0.6828], ["O", 0.1791, 0.0819, 0.3835], ["O", 0.5121, 0.4851, 0.8398], ["Tb", 0.972, 0.7302, 0.5088], ["O", 0.4377, 0.7861, 0.4982], ["O", 0.8201, 0.225, 0.2938], ["Tb", 0.8718, 0.3102, 0.5622], ["Ga", 0.1366, 0.0062, 0.4595], ["Ga", 0.4589, 0.4381, 0.2773], ["Tb", 0.4321, 0.2905, 0.4635], ["Tb", 0.2136, 0.4636, 0.763], ["Tb", 0.3421, 0.001, 0.3569], ["Tb", 0.8666, 0.0389, 0.453], ["O", 0.8863, 0.2174, 0.4116], ["O", 0.2524, 0.9807, 0.8242], ["Ga", 0.492, 0.6434, 0.8414], ["Ga", 0.4763, 0.4812, 0.6829], ["O", 0.7378, 0.398, 0.3564], ["Tb", 0.0484, 0.8479, 0.7894], ["Tb", 0.3343, 0.9091, 0.4972], ["Ga", 0.2421, 0.7569, 0.7024], ["O", 0.1969, 0.8908, 0.4307], ["O", 0.0765, 0.1813, 0.3194], ["O", 0.8219, 0.129, 0.8761], ["Ga", 0.9126, 0.1817, 0.342], ["O", 0.9689, 0.0028, 0.7607], ["O", 0.7483, 0.6661, 0.5345], ["O", 0.5307, 0.3925, 0.5385], ["O", 0.9522, 0.905, 0.462], ["Ga", 0.2113, 0.159, 0.5633], ["O", 0.537, 0.2517, 0.8792], ["Tb", 0.0043, 0.1542, 0.8379], ["Ga", 0.6107, 0.9201, 0.5299], ["O", 0.1515, 0.9313, 0.5295], ["Ga", 0.2548, 0.2655, 0.3461], ["Ga", 0.4005, 0.1756, 0.7055], ["O", 0.7007, 0.1281, 0.7611], ["O", 0.4421, 0.9275, 0.4128], ["Tb", 0.4495, 0.7681, 0.6261], ["O", 0.2043, 0.2572, 0.7905], ["O", 0.4545, 0.1283, 0.5052], ["O", 0.6507, 0.8248, 0.5792], ["O", 0.0137, 0.3543, 0.8063], ["O", 0.0295, 0.5191, 0.7319], ["O", 0.5159, 0.588, 0.6207], ["Ga", 0.4956, 0.5454, 0.3816], ["O", 0.265, 0.8081, 0.6293], ["Ga", 0.1206, 0.1575, 0.7295], ["O", 0.6639, 0.8472, 0.4611], ["Tb", 0.233, 0.5734, 0.3329], ["O", 0.5949, 0.5559, 0.3225], ["O", 0.9139, 0.9243, 0.8642], ["O", 0.3925, 0.8875, 0.7416], ["Tb", 0.1702, 0.4167, 0.6377], ["Ga", 0.6353, 0.6743, 0.4835], ["Ga", 0.1244, 0.7194, 0.4033], ["O", 0.3012, 0.4009, 0.6973], ["O", 0.2751, 0.5954, 0.5828], ["O", 0.6597, 0.2786, 0.5872], ["O", 0.4061, 0.2693, 0.3084], ["Ga", 0.5631, 0.2742, 0.3405], ["O", 0.5466, 0.4494, 0.2175], ["O", 0.0097, 0.4837, 0.6193], ["Tb", 0.8351, 0.0117, 0.6171], ["O", 0.6391, 0.7895, 0.8079], ["O", 0.0371, 0.3809, 0.5037], ["O", 0.2438, 0.9777, 0.2743], ["O", 0.326, 0.1103, 0.601], ["O", 0.439, 0.6696, 0.3816], ["Ga", 0.4857, 0.1235, 0.5759], ["Tb", 0.3404, 0.1956, 0.8362], ["O", 0.1502, 0.6876, 0.5168], ["O", 0.73, 0.5316, 0.6221], ["O", 0.2014, 0.7639, 0.3379], ["O", 0.5965, 0.5883, 0.7299], ["Ga", 0.0142, 0.9964, 0.3438], ["O", 0.9709, 0.8274, 0.3215], ["O", 0.0195, 0.4386, 0.3478], ["H", 0.2976, 0.0623, 0.2565], ["H", 0.1844, 0.5766, 0.2238], ["H", 0.6395, 0.5195, 0.2228], ["H", 0.6314, 0.131, 0.3006], ["H", 0.9482, 0.9145, 0.8977], ["H", 0.534, 0.4808, 0.8763], ["H", 0.1569, 0.1505, 0.9259], ["H", 0.5557, 0.2854, 0.9147]]}, "definitions": "The barrier for holes is the channel's valence edge less the insulator's, and that for electrons is the insulator's conduction edge less the channel's. By our own rule, the glass's valence edge passes over one filled level for every 20 anions, which in oxides usually puts it 0.2 to 0.7 eV under the highest, and with nitrogen can put it further. Its conduction edge passes over up to as many empty levels that are spread over fewer than ten atoms.", "run_times": ["r²SCAN and HSE06 on the channel in our DFT code, 2 runs (3 to 12 atoms): 24 to 45 s each on 16 vCPUs (AMD EPYC, Intel Xeon).", "melt, quench and vibrations of the glass with PET-MAD, 6 runs (110 atoms): 2,431 to 2,535 s each on 4 vCPUs (AMD EPYC).", "r²SCAN relaxation of the glass in our DFT code, 6 runs (110 atoms): 120 to 667 s each on 16 vCPUs (AMD EPYC).", "levels of the glass in our DFT code, once with HSE06 and twice with dielectric-dependent PBE0, 6 runs (110 atoms): 600 to 714 s each on 16 vCPUs (AMD EPYC, Intel Xeon).", "melt and quench of the film with PET-MAD, 16 runs (142 atoms): 2,154 to 3,027 s each on 4 vCPUs (AMD EPYC).", "relaxation of the sheet on the film with PET-MAD and D3, 16 runs (178 atoms): 396 to 761 s each on 4 vCPUs (AMD EPYC).", "r²SCAN+rVV10 relaxation of the stack in our DFT code, 15 runs (178 atoms): 100 to 294 s each on 16 vCPUs (AMD EPYC, Intel Xeon).", "r²SCAN+rVV10 relaxation of the stack in our DFT code, with no result as it stopped with an error, 2 runs: 269 to 291 s each on 16 vCPUs (AMD EPYC)."]}